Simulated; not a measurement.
{"formula": "Pb2ZrTiO6", "space_group": "Cm", "property": "second-order optical susceptibility", "method": {"name": "r²SCAN perturbation theory to third order, for the electrons at low frequency with the ions held", "program": "The DFT code, with our own scripts for the figures over directions", "known_error": "In our tests on 17 crystals with gaps over 1.5 eV in r²SCAN, a main entry was typically 15% from the one measured with infrared light and at worst 3 times it, in NaNO₂, and small entries were far rougher."}, "notes": ["The response has local fields but no excitons, and keeps r²SCAN's own gap, which is about 3.2 eV on its k-mesh, though a mesh can miss the band edges.", "d is half of χ⁽²⁾, in Voigt's notation with x, y and z along a, b and c. Symmetry, and Kleinman's at low frequency, gives the entries that aren't listed, and all change sign in the inverted crystal.", "A powder's d is Kurtz and Perry's root mean square over orientations, which ignores phase matching. The largest d is a size, without its sign.", "Where a cation has a lone pair, as Pb, Bi and Sn can, r²SCAN can greatly overstate the polar distortion, as it did in PbTiO₃ and Sn₂P₂S₆.", "The tests that give the known error had no compound of Pb.", "The values leave out spin–orbit coupling.", "The remaining notes are on the crystal's structure and ground state.", "In a wide-gap oxide of Ti, V, Nb, Ta, Mo or W, the gap in r²SCAN is typically 0 to 15% below the measured edge of absorption, by our tests.", "With spin–orbit coupling a gap in r²SCAN is usually too narrow, so it needn't be nearer the real one than the gap without."], "caution": "The crystal's structure or ground state is in some doubt; see the notes after the results.", "structure": {"cell": {"a": 5.962, "b": 5.804, "c": 7.983, "beta": 90.44}, "sites": [["Pb", "2a", 0, 0, 0], ["Pb", "2a", 0.001, 0, 0.5207], ["Zr", "2a", 0.4454, 0, 0.2727], ["Ti", "2a", 0.4693, 0, 0.7731], ["O", "2a", 0.3984, 0, 0.0136], ["O", "2a", 0.4001, 0, 0.5399], ["O", "4b", 0.1559, 0.2506, 0.7797], ["O", "4b", 0.1641, 0.2363, 0.2844]], "relaxed_in": "r²SCAN", "starting_structure": "a calculated one from the Alexandria database"}, "values": {"powder_d_pm_per_V": 7.88, "largest_d_with_pump_and_harmonic_polarised_alike_pm_per_V": 13.5, "light_polarised_for_that_d": "at θ = 41° from z and φ = 180° from x", "d_pm_per_V": {"d13": -9.69, "d11": -8.53, "d12": 3.32, "d32": 2.02, "d33": 1.2, "d31": -0.26}, "refractive_indices_for_light_polarised": {"at θ = 79° from z and φ = 180° from x": 2.321, "at θ = 11° from z and φ = 0° from x": 2.435, "along b": 2.458}, "miller_ratio_pm_per_V": 0.072}, "measured": ["Measured on PbZr0.5Ti0.5O3 (alloy, P4mm): refractive index 2.54 (film, ellipsometry at 633 nm)."], "ground_state": {"method": "r²SCAN", "program": "dft", "energy_above_hull_meV_per_atom": 29, "magnetic_order": "none"}, "notes_on_the_results": {"notes": ["Miller's ratio is the powder's d over the cube of the mean linear susceptibility. The run bounds its own numerical error at 0.09 pm/V in an entry of d.", "The remaining notes are on the crystal's structure and ground state.", "Another structure of this formula, one from the Materials Project in space group P4mm, lies 8 meV per atom below the crystal."]}, "run_times": {"this_property": ["r²SCAN DFPT Raman tensors and χ⁽²⁾ with their ground state (10 atoms, 32 k-points, 108-point k-mesh for the density and further k-points of its own for the field's response): 43 s on 16 vCPUs (AMD EPYC)."]}}